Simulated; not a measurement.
{"formula": "BiAsSe3", "space_group": "R3m", "property": "effective masses", "method": {"name": "r²SCAN+rVV10 without spin–orbit coupling or phonons, as the bare bands' conductivity masses, averaged over each edge's carriers at 300 K", "program": "The DFT code and BoltzTraP2 26.3.1", "known_error": "Without spin–orbit coupling, masses in compounds of Tl, Pb, Bi, Po or At can be far off, and in our tests on two lead chalcogenides were about four times the measured ones or more."}, "notes": ["A carrier's mass is the harmonic mean over directions.", "The distance to the next band is the least at one k-point, among the states within 0.1 eV of the edge.", "Spin–orbit coupling on its heavy atoms can change the masses markedly.", "The remaining notes are on the crystal's structure and ground state.", "The ground state's two gaps alone don't show whether spin–orbit coupling has inverted the bands.", "Without spin–orbit coupling, the gap in r²SCAN+rVV10 of a compound of Pb, Bi or Po can be far wider than the real one, as it is in PbTe and Bi₂Te₃.", "With spin–orbit coupling a gap in r²SCAN+rVV10 is usually too narrow, unless the bands are inverted, so it needn't be nearer the real one than the gap without."], "caution": "Some of these results are doubtful; see the notes after them.", "structure": {"cell": {"a": 3.953, "c": 28.775}, "sites": [["Bi", "3a", 0, 0, 0], ["As", "3a", 0, 0, 0.2044], ["Se", "3a", 0, 0, 0.3911], ["Se", "3a", 0, 0, 0.5966], ["Se", "3a", 0, 0, 0.8237]], "relaxed_in": "r²SCAN+rVV10", "starting_structure": "a calculated one, made by putting other elements into a structure from the Materials Project or the Crystallography Open Database and relaxing it with the learned potential PET-OMat"}, "values": {"electron_mass_mₑ": 0.24, "electron_masses_by_direction_mₑ": {"in the ab plane": 0.19, "along c": 0.52}, "electron_density_of_states_mass_mₑ": 0.25, "effective_density_of_conduction_states_at_300_K_per_cm3": 3.1e+18, "conduction_bottom_at": "Γ", "distance_to_the_next_conduction_band_eV": 0.75, "hole_mass_mₑ": 0.49, "hole_masses_by_direction_mₑ": {"in the ab plane": 0.46, "along c": 0.57}, "hole_density_of_states_mass_mₑ": 1.2, "effective_density_of_valence_states_at_300_K_per_cm3": 3.4e+19, "valence_top_at": "Γ", "distance_to_the_next_valence_band_eV": 0.35}, "ground_state": {"method": "r²SCAN+rVV10", "program": "dft", "energy_above_hull_meV_per_atom": 53, "magnetic_order": "none"}, "notes_on_the_results": {"notes": ["Spin–orbit coupling may invert these bands, which would make these masses false."]}, "run_times": {"this_property": ["r²SCAN+rVV10 single point with band energies, 2 runs (5 atoms, 242 k-points): 14 s (bands at 60 k-points) and 27 s (bands at 158 k-points) on 4 vCPUs (AMD EPYC).", "r²SCAN+rVV10 single point with band energies, 4 runs (5 atoms, 242 k-points): from 10 s (bands at 261 k-points) to 14 s (bands at 320 k-points) on 16 vCPUs, summing to 48 s.", "BoltzTraP2, band interpolation and Boltzmann transport (5 atoms, 3 bands, 715 irreducible k-points): 58 s on 4 vCPUs (AMD EPYC).", "Together these used 19 vCPU-minutes."]}}